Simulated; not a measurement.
{"formula": "CaYAgTe3", "space_group": "P2_1/m", "property": "Bader charges", "method": {"name": "r²SCAN+rVV10, with Bader's analysis of the density", "program": "our DFT code", "known_error": "In our tests on over 100 crystals, our DFT code's and VASP's mean charges of an element differed by 0.01 e in the median, and by about 0.3 e at most, in perchlorates, where our DFT code's match a calculation with all the electrons."}, "notes": ["Sites are numbered by element in the order of the structure's list, and are given only where an element's atoms differ by 0.05 e or more.", "A Bader charge is not an oxidation state: in a salt it's usually smaller, and in an alloy it also counts how the atoms share the space.", "Our own script averages the atoms' charges, and gives any maximum of the density on a bond between two like atoms of a non-metal or metalloid to those atoms.", "The values leave out spin–orbit coupling.", "The remaining notes are on the crystal's structure and ground state.", "r²SCAN+rVV10 puts Cu's and Ag's filled d levels too high, so such a compound's gap is typically 0.6 to 1.1 eV too narrow, and can close.", "With spin–orbit coupling a gap in r²SCAN+rVV10 is usually too narrow, so it needn't be nearer the real one than the gap without."], "values": {"mean_charges_e": {"Ag": -0.02, "Ca": 1.49, "Y": 1.85, "Te": -1.11}, "charges_of_unlike_sites_e": {"Te1": -1.12, "Te2": -1.33, "Te3": -0.88}, "mean_basin_volumes_Å3": {"Ag": 21.0, "Ca": 15.3, "Y": 16.1, "Te": 42.0}}, "structure": {"cell": {"a": 8.441, "b": 4.288, "c": 10.131, "beta": 103.37}, "sites": [["Ag", "2e", 0.0823, 0.25, 0.0829], ["Ca", "2e", 0.2095, 0.25, 0.7746], ["Y", "2e", 0.6811, 0.25, 0.6708], ["Te", "2e", 0.0704, 0.25, 0.356], ["Te", "2e", 0.5839, 0.25, 0.3526], ["Te", "2e", 0.7216, 0.25, 0.9793]], "relaxed_in": "r²SCAN+rVV10", "starting_structure": "a calculated one from the Alexandria database"}, "ground_state": {"method": "r²SCAN+rVV10", "program": "our DFT code", "energy_above_hull_meV_per_atom": 6, "magnetic_order": "none"}, "run_times": {"this_property": ["Our DFT code, r²SCAN+rVV10 single point with Bader charges (12 atoms, 120 k-points): 12 s on 16 vCPUs (AMD EPYC)."]}}